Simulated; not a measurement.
{"formula": "ZnAs2", "space_group": "P4_32_12", "property": "point defect", "of": {"defect": "Si on As's site", "site": ["As", "8b", 0.1728, 0.6886, 0.4455]}, "method": {"name": "HSE06 supercell at one k-point, with the atoms held where r²SCAN left them after a search in PBEsol, and corrected for its size", "program": "VASP 6.6.1, with our DFT code for the band gap and the permittivities, and pydefect 0.10.1 for the correction"}, "notes": ["Charges from +1 to −1 were calculated, in a supercell of 96 atoms whose images lie 10.8 Å apart. There, at one mean-value k-point, away from Γ, VASP relaxed nine defect structures with PBEsol, and then, with r²SCAN, the best at each charge that the defect held. A relaxation stops, often at its first step in the second functional, once it is predicted to gain under 4 meV more in the first or 8 meV in the second, and that gain is counted. One that runs out of steps may have up to 50 meV left. The size correction (after Kumagai and Oba) uses a static permittivity of 11.2 to 12.0 by axis. Of two sites it is on the one that is lowest at a charge of −1, by 0.06 eV in PBEsol. Its other charges were started only there, and on another site its levels may differ.", "Only the nearest neighbours are listed, so longer bonds may be left out.", "The remaining notes are on the crystal's structure and ground state.", "The gap in r²SCAN is typically 20 to 30% too narrow, by our tests."], "caution": "Some of these results are doubtful; see the notes after them.", "values": {"host_band_gap_eV": 1.73, "stable_charges": [0, -1], "further_charges_may_be_stable": true, "transition_levels": [{"charges": "0/-1", "above_valence_band_eV": 0.45, "below_conduction_band_eV": 1.28}]}, "structure": {"cell": {"a": 5.378, "c": 19.338}, "sites": [["Zn", "8b", 0.14, 0.3498, 0.1983], ["As", "8b", 0.004, 0.9796, 0.8736], ["As", "8b", 0.1728, 0.6886, 0.4455]], "relaxed_in": "r²SCAN", "starting_structure": "a guess, made by putting other elements into another crystal's structure, and relaxing or resizing it with learned potentials"}, "ground_state": {"method": "r²SCAN", "program": "our DFT code", "energy_above_hull_meV_per_atom": 0, "magnetic_order": "none"}, "notes_on_the_results": {"notes": ["VASP then ran HSE06 on three of the defect's structures and on the perfect cell, with the atoms held. Those are the states that were stable in r²SCAN or might become so, and the hybrid hasn't tested any other charge. The valence-band top is the perfect cell's highest level, moved by r²SCAN's step from its k-point to the true top, and the gap of 1.7 eV is HSE06's by our DFT code.", "A charge of +1 isn't counted, since its last carriers may belong to the host, and stay near the defect only in so small a cell. But it may be a real state of the defect.", "As the Fermi level rises through the gap, the defect's charge seems to go from +1 to 0, then −1. (+1/0) isn't settled, and came out 0.03 eV above the valence-band top and 1.70 eV below the conduction-band bottom. (0/−1) lies 0.45 eV above the valence-band top and 1.28 eV below the conduction-band bottom.", "Counting from the valence-band top, the study from r²SCAN's energies, in the same gap, has (0/−1) at 0.43 eV.", "At a charge of −1, it has 2 Zn at 2.35 to 2.38 Å and 2 As at 2.35 to 2.39 Å, where As had 2 As at 2.40 to 2.45 Å and 2 Zn at 2.45 to 2.48 Å. At a charge of 0, with one unpaired electron and 45% of the atoms' spin on one Si, one Zn and one As, it has 2 As at 2.36 Å and 2 Zn at 2.40 to 2.43 Å, where As had 2 As at 2.40 to 2.45 Å and 2 Zn at 2.45 to 2.48 Å. At a charge of +1, it has 2 As at 2.35 Å and 2 Zn at 2.40 to 2.50 Å, where As had 2 As at 2.40 to 2.45 Å and 2 Zn at 2.45 to 2.48 Å.", "Another form of this crystal is 4 meV per atom lower, so this one may be unstable to a distortion that this supercell can't hold."], "on_the_method": {"known_error": "Only two deep acceptors' levels were checked, which were 0.06 and 0.13 eV deeper than measured."}}, "run_times": {"this_property": ["Our DFT code, r²SCAN single point (24 atoms, 18 k-points): 18 s on 4 vCPUs (AMD EPYC).", "Our DFT code, HSE06 single point with band energies (24 atoms, 36 k-points, bands at 2 k-points): 3.9 min on 32 vCPUs (AMD EPYC).", "Our DFT code, r²SCAN single point with band energies (24 atoms, 36 k-points, bands at 4 k-points): 36 s on 4 vCPUs (AMD EPYC).", "Our DFT code, r²SCAN DFPT Γ-point phonons, permittivity and Born charges with their ground state (24 atoms, 50 k-points, 144-point k-mesh for the density and further k-points of its own for the field's response): 5.0 min on 16 vCPUs (AMD EPYC).", "pydefect, finite-size charge corrections, 11 runs: 2 to 3 s each on 4 vCPUs (AMD EPYC), summing to 28 s.", "Its runs, timed or not, include those on the perfect crystal, and the semilocal search for the defect's structures."]}}